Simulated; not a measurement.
{"title": "Dissociative adsorption, on bare cubic TaN(100), distorted: Ta(NMe₂)₅ dissociates at its bond to NMe₂", "sort": "dissociative adsorption", "process": "Steps of this sort occur in chemical vapour and atomic layer deposition. These molecules and this surface are one of many combinations that were calculated for comparison, and need not be a working process.", "equation": "Ta(NMe₂)₅ → Ta(NMe₂)₄* + NMe₂*", "notation": "A star marks what is bound to the surface. NMe₂ is dimethylamido.", "surface": "bare cubic TaN(100), distorted", "molecules": ["Ta(NMe₂)₅, pentakis(dimethylamido)tantalum (PDMAT)"], "series": [{"series": "on several surfaces: Ta(NMe₂)₅ dissociates at its bond to NMe₂", "what_changes": "the surface", "here": "bare cubic TaN(100), distorted"}], "method": {"slab": "The slab was cut from the bulk crystal, with 3 atomic layers. The lowest is held at the bulk's places. The best arrangements from annealing with the learned potential PET-MAD-S were at most 0.01 eV lower in DFT. The cell has r²SCAN+rVV10's own lattice constants. Real cubic TaN has vacancies. This perfect, thin slab distorts, which lifts one top N in four and lowers the energy by about 0.17 eV for each top Ta. That pattern is this cell's, not a measured one, and an adsorbate can change it. For this record DFT relaxed all but the 32 held atoms of the slab's 96 (Ta₄₈N₄₈), in a periodic cell of 12.41 by 12.41 Å at 90° (1.54 nm²) that is 27.5 Å high.", "dft": "Plane-wave PAW DFT in our DFT code, with a cutoff of 510 eV (around which the plane waves fade out), a 3×3 mesh of k-points centred on Γ, Gaussian smearing of 0.2 eV and a dipole correction. Each gas is one molecule in a box, at the same cutoff. Structures were converged on r²SCAN+rVV10's own forces, to 0.03 eV/Å unless a doubt says otherwise, by our optimiser, in which a learned potential only chooses the next point. Each energy is then a single point with a search for lower electronic states, magnetic ones included. The values in rev-vdW-DF2 and RPBE are such single points on r²SCAN+rVV10's structures, and not those methods' own minima or saddles. RPBE has no dispersion term, so can put a state that dispersion binds, as it does a large adsorbed molecule, far too high.", "search": "Paths were searched with the potential PET-MAD (PET-MAD-S 1.6, learned from r²SCAN without spin), with D3(BJ) added. From 18 choices of reacting atoms it relaxed 208 poses with the bonds half made, tried to climb from 39 of them to saddles, and drove the bonds from 20 other starts, and found 8 paths, repeats included. The choices were of these sorts: with the molecule's Ta brought to an N atom bonded to five Ta, and its N to a Ta atom bonded to five N; over one Ta atom; with the molecule's Ta brought to a Ta atom bonded to five N, and its N to a Ta atom bonded to five N; with only the ligand brought to a Ta atom bonded to five N. A second learned potential made 190 further searches for saddles and relaxed 200 poses of the adsorbed gas. One of the lowest paths was then tried in DFT. A path, or another reaction altogether, may exist.", "warnings": "The optimiser's points go through the program's interface for dynamics, which can warn of a trajectory's energy whenever the search jumps to an unrelated structure. A real change of electronic state at a given structure shows against its single point, and is then listed as a doubt."}, "known_errors": ["This sort of step missed our check against measurements. Against 10 barriers from the gas to the dissociation of H₂, CH₄ and NH₃ on elemental metals, derived from experiments, r²SCAN+rVV10 was off by 0.34 eV on average (55% of their mean size), and too low in 9. Of 24 differences over 0.3 eV between those cases, r²SCAN+rVV10 had the right sign in 24, and was off by 0.26 eV (35%) on average. Most of the references are for a rigid face, where ours relaxes. That of H₂ on Ru is on the way in from the gas, where ours is a later saddle. No precursor was checked.", "In 97 random steps of this kind, searched with one potential, a second search with twice the tries found a path more than 0.1 eV lower, or one with no barrier, in 16, where barriers averaged 0.9 eV. Three slower ones hadn't ended, and neither search can find a mechanism that wasn't among its routes.", "On our structures, mostly of non-metals, VASP's single points repeated 133 of r²SCAN+rVV10's barriers to 0.008 eV on average (1% of their mean size), and 159 reaction energies to 0.012 eV (1%). A finer k-mesh moved such values by under 0.01 eV on average (under 1%), and by 0.17 eV at most.", "This face's energies depend on the slab's thickness. Molecules and reactions weren't tested so. ", "Energies are electronic ones, extrapolated to no smearing, with no zero-point, thermal or entropy terms and no spin–orbit coupling. They hold for this slab and coverage, and the slab's size wasn't varied for this case."], "doubts": ["Some of these results are doubtful; see the notes after them."], "reacting_bonds": {"where_the_product's_search_began": "with the molecule's Ta brought to a Ta atom bonded to five N, and its N to a Ta atom bonded to five N", "bonds_to_break": ["Ta97–N108"], "pairs_that_the_search_drew_together": ["Ta97–Ta74", "N108–Ta78"]}, "outcome": "No path for this step was found, so the barrier is unknown. One search ended thus: “The search hadn't ended after 34 DFT calculations.” The product is the lowest that a separate search with the potential found, relaxed by DFT.", "values": [{"quantity": "barrier", "definition": "No path was found.", "eV": null}, {"quantity": "adsorption energy"}, {"quantity": "reaction energy", "definition": "The energy of the surface after the step less that of the reactants apart. It's negative where the step releases energy.", "eV": {"r²SCAN+rVV10": -4.27, "rev-vdW-DF2": -3.29, "RPBE": 0.67}, "agreement": "The slab's 2 methods with dispersion agree on the sign, and span 0.98 eV, or 23% of r²SCAN+rVV10's value. RPBE, without dispersion, has the opposite sign to r²SCAN+rVV10."}], "notes": ["In rev-vdW-DF2 the atoms' moments differ much from r²SCAN+rVV10's in the surface before the step, the adsorbed complex and the surface after the step.", "In RPBE the atoms' moments differ much from r²SCAN+rVV10's in the surface before the step, the adsorbed complex and the surface after the step."], "states": {"about": "All of these are r²SCAN+rVV10's, unless a key names another method. An atom's number is its place in the cell, and a bonded neighbour is any atom within about 1.3 times the sum of the covalent radii, which at a saddle can be a mere contact. Energies count from the surface before the step, with any arriving gas far away. Atoms' moments are Hirshfeld's. Where a molecule has no bound empty level, its LUMO is a state of its box. A d band's centre is taken from 10 eV below the Fermi level to 5 eV above. The dipole is the whole cell's, and is positive where its positive end is on top.", "in_order": [{"state": "the surface before the step", "is": "a minimum", "bonded_neighbours_Å": {"Ta74": "N58 2.12, N90 2.15, N89 2.19, N86 2.20, N85 2.38", "Ta78": "N62 2.13, N90 2.15, N89 2.21, N94 2.26, N93 2.32"}, "bader_charges_e": {"Ta74": 1.82, "Ta78": 1.81}, "moments_muB": {"cell": 0.12, "Ta74": -0.01, "Ta78": 0.02}, "work_function_eV": 3.34, "d_band_centres_from_the_fermi_level_eV": {"Ta74": -0.02, "Ta78": -0.01}, "dipole_e_Å": 0.33}, {"state": "the arriving gas", "is": "a molecule of TaC₁₀H₃₀N₅", "lengths_Å": {"Ta97–N108": 2.04}, "bonded_neighbours_Å": {"Ta97": "N126 1.98, N99 2.03, N135 2.03, N108 2.04, N117 2.04", "N108": "C109 1.45, C107 1.45, Ta97 2.04"}, "bader_charges_e": {"Ta97": 2.64, "N108": -1.21}, "homo_lumo_gap_eV": {"r²SCAN+rVV10": 3.62}}, {"state": "the adsorbed complex", "is": "a minimum off the path, the lowest that was found with the gas whole and none of the step's bonds parted, which may lie at another site", "energy_eV": -1.42, "lengths_Å": {"Ta97–N108": 2.03, "H106–Ta72": 2.29, "H140–Ta73": 2.32}, "bonded_neighbours_Å": {"Ta72": "N56 2.13, N87 2.19, N88 2.19, N83 2.21, N84 2.31", "Ta73": "N57 2.14, N88 2.19, N92 2.21, N85 2.21, N89 2.32", "Ta97": "N126 1.98, N108 2.03, N117 2.04, N135 2.04, N99 2.04", "H106": "C100 1.12", "N108": "C109 1.44, C107 1.46, Ta97 2.03", "H140": "C136 1.12"}, "bader_charges_e": {"Ta72": 1.9, "Ta73": 1.86, "Ta97": 2.64, "H106": -0.08, "N108": -1.21, "H140": -0.08, "sum over the atoms from the gas": -0.07}, "moments_muB": {"cell": -0.13, "Ta72": -0.01, "Ta73": 0.01, "Ta97": 0.0, "H106": 0.0, "N108": 0.0, "H140": 0.0}, "work_function_eV": 2.45, "dipole_e_Å": 1.17, "other_bonds_since_the_reactants": "Ta33–N96 and Ta43–N86 parted"}, {"state": "the surface after the step", "is": "a minimum", "energy_eV": -4.27, "lengths_Å": {"Ta97–N108": 5.22, "Ta97–Ta74": 3.19, "N108–Ta78": 2.07}, "bonded_neighbours_Å": {"Ta74": "N86 2.19, N90 2.21, N58 2.27, N126 2.29, N85 2.31, N89 2.35", "Ta78": "N108 2.07, N94 2.11, N93 2.19, N90 2.21, N62 2.36, N89 2.36", "Ta97": "N135 2.06, N126 2.13, N99 2.15, N117 2.19, N86 2.25", "N108": "C109 1.45, C107 1.45, Ta78 2.07"}, "bader_charges_e": {"Ta74": 1.9, "Ta78": 2.17, "Ta97": 2.01, "N108": -1.2, "sum over the atoms from the gas": -0.96}, "moments_muB": {"cell": 0.55, "Ta74": 0.0, "Ta78": 0.01, "Ta97": 0.0, "N108": 0.0}, "work_function_eV": 2.47, "dipole_e_Å": 1.04, "other_bonds_since_the_reactants": "Ta71–N117, Ta74–N126, Ta75–N99 and N86–Ta97 formed"}]}, "structures": {"about": "Positions in Å of the reacting groups and the atoms that hold them, with the vacuum along +z. The slab is periodic in its plane, so two bonded atoms may be printed a cell apart. The minima and saddles are r²SCAN+rVV10's.", "the surface before the step": "N58 10.85 7.58 8.15; N62 14.01 7.94 8.10; Ta71 7.63 10.97 10.24; Ta74 10.99 7.87 10.24; Ta75 10.99 10.74 10.24; Ta78 13.84 7.84 10.22; N85 9.30 6.20 10.35; N86 9.32 9.31 10.35; N89 12.38 6.20 10.54; N90 12.44 9.31 10.92; N93 15.48 6.20 10.36; N94 15.55 9.31 10.36", "the surface after the step": "N58 10.95 7.53 8.13; N62 13.76 7.76 8.11; Ta71 7.63 10.86 10.28; Ta74 10.76 7.89 10.36; Ta75 10.82 10.80 10.50; Ta78 14.13 7.79 10.44; N85 9.30 6.11 10.33; N86 9.07 9.28 10.54; N89 12.39 6.20 10.38; N90 12.49 9.27 10.33; N93 15.56 6.13 10.30; N94 15.49 9.40 10.57; Ta97 9.61 9.79 12.66; C98 12.62 10.62 13.03; N99 11.30 11.11 12.63; C100 11.18 12.50 13.10; H101 12.81 10.72 14.11; H102 12.77 9.58 12.75; H103 13.41 11.24 12.55; H104 10.33 12.99 12.62; H105 12.09 13.06 12.85; H106 11.02 12.56 14.18; C107 14.30 6.30 13.09; N108 14.35 7.61 12.49; C109 15.15 8.46 13.34; H110 15.28 5.80 13.06; H111 13.57 5.65 12.58; H112 13.98 6.34 14.14; H113 15.20 9.48 12.97; H114 16.20 8.10 13.42; H115 14.75 8.48 14.37; C116 7.74 12.14 13.17; N117 7.67 10.80 12.55; C118 6.53 10.13 13.19; H119 8.47 12.76 12.66; H120 8.01 12.07 14.23; H121 6.76 12.63 13.09; H122 6.47 9.08 12.92; H123 5.58 10.60 12.86; H124 6.57 10.24 14.28; C125 9.00 6.99 12.99; N126 10.19 7.74 12.58; C127 11.28 7.30 13.46; H128 8.07 7.42 12.58; H129 8.89 7.00 14.08; H130 9.05 5.95 12.65; H131 11.40 6.21 13.37; H132 12.23 7.75 13.16; H133 11.07 7.55 14.51; C134 8.68 9.17 15.46; N135 9.70 9.90 14.71; C136 10.57 10.49 15.70; H137 8.13 9.84 16.13; H138 7.95 8.70 14.80; H139 9.13 8.39 16.09; H140 10.03 11.18 16.36; H141 11.01 9.72 16.36; H142 11.39 11.04 15.26"}, "notes_on_the_results": {"doubts": ["Off the path, the search met a minimum at -2.84 eV in r²SCAN+rVV10, in which bonds have already changed (Ta97–N108 parted). So there may be an easier way, and no value counts from it.", "By the adsorbed complex, Ta33–N96 parted too. The equation doesn't show that, and the energies include it.", "The program warned of the electronic state or energy of the adsorbed complex (changed order, unconfirmed state).", "The program warned of the electronic state or energy of the surface after the step (changed order, unconfirmed state)."]}, "run_times": ["search for the step's paths with the learned potential PET-MAD and D3(BJ) (142 atoms): 8,038 s on 16 vCPUs (Intel Xeon).", "first guesses at the step's saddles with the learned potential PET-MAD and D3(BJ) (142 atoms): 921 s on 16 vCPUs (Intel Xeon).", "searches for saddles and their ends with a learned potential, and not DFT, 3 runs (142 atoms): 59 to 858 s each on one shared H100.", "turning groups about their bonds, with no energies: 4 s on 4 vCPUs (AMD EPYC).", "relaxations with a learned potential, and not DFT, 2 runs (142 atoms): 48 to 64 s each on one shared H100.", "checks of the proposed structures with the learned potential PET-MAD and D3(BJ), 2 runs (142 atoms): 53 to 1,115 s each on 8 vCPUs (AMD EPYC).", "r²SCAN+rVV10 relaxation in our DFT code, with the learned potential PET-MAD choosing the steps (96 atoms): 1,397 s on 16 vCPUs (Intel Xeon).", "a run of our DFT code that needed more memory (96 atoms): 2,501 s on 16 vCPUs (AMD EPYC 9755).", "r²SCAN+rVV10 single point in our DFT code, with a search for lower electronic states, 6 runs (96 to 142 atoms): 3,345 to 9,313 s each on 32 vCPUs (AMD EPYC, Intel Xeon).", "r²SCAN+rVV10 relaxation of a molecule in our DFT code, with the learned potential PET-MAD choosing the steps (46 atoms): 51 s on 16 vCPUs (AMD EPYC).", "r²SCAN+rVV10 single point of a molecule in our DFT code, with a search for lower electronic states (46 atoms): 48 s on 16 vCPUs (AMD EPYC).", "r²SCAN+rVV10 search for saddles and their ends in our DFT code, with the learned potential PET-MAD choosing the steps (142 atoms): 62,830 s on 32 vCPUs (Intel Xeon).", "r²SCAN+rVV10 relaxation in our DFT code, with the learned potential PET-MAD choosing the steps, 5 runs (142 atoms): 4,720 to 18,868 s each on 32 vCPUs (AMD EPYC, Intel Xeon).", "search for the lowest product with the learned potential PET-MAD and D3(BJ) (142 atoms): 662 s on 16 vCPUs (Intel Xeon).", "rev-vdW-DF2 single point of a molecule in our DFT code, with a search for lower electronic states (46 atoms): 58 s on 16 vCPUs (Intel Xeon).", "RPBE single point of a molecule in our DFT code, with a search for lower electronic states (46 atoms): 44 s on 16 vCPUs (Intel Xeon).", "rev-vdW-DF2 single point in our DFT code, with a search for lower electronic states, 3 runs (96 to 142 atoms): 541 to 1,105 s each on 32 vCPUs (AMD EPYC, Intel Xeon).", "RPBE single point in our DFT code, with a search for lower electronic states, 3 runs (96 to 142 atoms): 833 to 2,119 s each on 32 vCPUs (AMD EPYC, AMD EPYC 9755, Intel Xeon).", "r²SCAN+rVV10 force constants by finite differences in our DFT code, 2 runs (142 atoms): 12,789 to 20,528 s each on 32 vCPUs (AMD EPYC, Intel Xeon).", "r²SCAN+rVV10 force constants by finite differences in our DFT code, 2 runs (46 to 96 atoms): 583 to 6,914 s each on 16 vCPUs (Intel Xeon, Intel Xeon 6975P-C)."]}